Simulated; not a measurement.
{"material": "amorphous SiO₂/largely crystalline HfO₂ with an oxide layer of 50% Dy and 50% Nb", "family": "dipole layers between amorphous silica and largely crystalline hafnia", "design": {"dopant": "Dy", "codopant": "Nb", "share": 50}, "added_cations_1e14_per_cm2": {"Dy": 3.63, "Nb": 3.63}, "method": "Learned potentials made this structure. NEP89 quenched the two films, and PET-MAD relaxed them, and then, with every mass set to 25 u, melted the middle of the stack at 5000 K, held it at 3200 K for 4.5 ps, cooled it to 1400 K in 9 ps and then to 100 K, and relaxed it. r²SCAN in our DFT code at 500 eV (PAW, Γ point, dipole correction) then relaxed it for up to 12 steps, towards 0.12 eV/Å. Atoms tagged 0 stayed where the potentials put them, and those tagged 2 moved as one body. The undoped stacks' and crystalline oxides' values were calculated beforehand in our DFT code, with the same PAW files. A threshold shift is the vacuum step of a blank, which is the same stack with a layer of HfO₂, less this stack's. The learned potential is poor for open 4f shells, so it melted Y in place of Dy, and only the DFT relaxation tells the two apart. There Dy is trivalent, with its 4f electrons held in the core, so their levels are left out of the gap.", "check_against_measurements": "This method missed its check: for six elements, differences between mean shifts were 0.32 V off, where 0.25 was allowed and predicting no change gives 0.44. That supports a large change's direction, and not its size. The other quantities are unchecked. Measured with Dy alone, in other stacks: about −0.25 V from a 1 nm cap, of which an unknown share reached the interface (Van Elshocht et al., Journal of Vacuum Science and Technology B 27, 209, 2009). No measured shift was compared for Nb.", "limits": "There is no silicon channel, gate metal or fixed charge, and the layer was put at the interface by hand. The potentials have no explicit long-range electrostatics. PET-MAD's energies favour large dipoles more than r²SCAN's do, so it probably exaggerates differences between layers. The slab's free faces can set its gap. The melt's height is fixed by an assumed volume for each oxide, which the added thickness mostly repeats.", "note": "This is one small glass. Its step scatters from glass to glass by 0.6 to 1.2 V, depending on the layer, so only the mean of many is a prediction. A state's shares are as our DFT code divides it among the atoms, and another division would give other shares.", "caution": "Some of these results are doubtful; see the notes after them.", "zero_of_the_shifts": "The blank only adds HfO₂ to HfO₂, which should shift nothing, yet its vacuum step lies 0.26 ± 0.05 V from that of the stack with no layer, for an unknown cause. So the zero of these shifts is unsure by about that much, and those from the blank were mostly more negative than the measured ones.", "threshold_shift_of_all_cells_V": {"mean": -0.308, "standard_error": 0.074, "cells": 126, "mean_from_the_stack_with_no_layer": -0.041}, "r2SCAN": {"vacuum_step_hafnia_less_silica_eV": -1.839, "slab_gap_eV": 3.221, "highest_filled_state_shares": {"Si": 0.02, "O": 0.96, "Hf": 0.01, "Dy": 0.01, "Nb": 0.0}, "lowest_empty_state_shares": {"Si": 0.0, "O": 0.33, "Hf": 0.03, "Dy": 0.01, "Nb": 0.63}, "threshold_shift_V": 0.421, "largest_force_left_eV_per_angstrom": 0.068, "dopants": {"Dy": {"effective_coordination_number": 5.34, "oxygen_bond_angstrom": 2.275, "share_of_its_oxygens_on_Si": 0.52, "share_of_its_oxygens_on_Hf": 0.48}, "Nb": {"effective_coordination_number": 4.5, "oxygen_bond_angstrom": 1.903, "share_of_its_oxygens_on_Si": 0.18, "share_of_its_oxygens_on_Hf": 0.59}}, "Si_O_Si_bridges": 42, "oxygens_on_one_Si": 12, "O_O_bonds": 0}, "structure_from_the_learned_potentials": {"cell_angstrom": [10.5, 10.5, 30.0], "elements": "Si O O Si Si Si Si O O Si Si O Si O O O O O O Si O O Si O O O O Si O Si O Si O O O O O O Si O O O Si O Si O Si Si O Si O Si Si O O Si O O O O O O O Si O Si O O O O O O O O O Hf Hf Hf O O O Hf O Hf O Hf O Hf Hf Hf O O O Hf O O Hf Hf O O Hf Hf O O O Hf O O Hf O O Hf O O O O O Hf Hf O O Hf O O Hf O O Hf Hf O O O O O O O O O O O Hf O O O O Dy O O O Dy Nb O O O O Dy O Nb O O O Nb O Nb O Dy O O", "tags": "000110000011010101110110011001011111011101001111100011011110010010101010121212222212222122112112112121211122111211212122112212222111211211211122111111111111111111111111", "positions_angstrom": [[0.76, 0.581, 6.166], [4.452, 4.374, 8.332], [8.65, 3.185, 7.055], [2.454, 3.588, 11.9], [10.058, 4.579, 10.804], [4.683, 7.5, 6.865], [5.706, 1.906, 6.258], [0.191, 9.733, 6.872], [2.17, 0.05, 5.513], [8.631, 1.666, 6.466], [6.062, 7.04, 10.87], [4.427, 7.1, 10.6], [9.533, 9.768, 8.015], [10.452, 8.572, 20.705], [4.379, 6.017, 6.252], [1.016, 3.926, 11.245], [1.183, 1.844, 7.091], [2.028, 8.331, 10.024], [9.034, 3.905, 11.858], [7.424, 0.702, 13.551], [5.341, 3.475, 5.994], [5.735, 10.276, 9.694], [9.086, 3.166, 13.295], [3.704, 10.429, 7.768], [3.813, 7.754, 8.221], [4.089, 10.118, 11.722], [9.119, 7.089, 13.489], [9.352, 4.511, 7.658], [2.787, 3.875, 6.355], [2.046, 5.634, 14.118], [4.206, 8.718, 5.875], [5.408, 6.296, 17.105], [10.277, 9.76, 9.454], [5.2, 1.823, 16.993], [0.179, 3.028, 13.813], [6.548, 6.037, 15.986], [7.197, 1.58, 5.715], [7.974, 9.812, 14.07], [3.19, 4.417, 9.359], [6.25, 5.929, 12.0], [8.646, 0.603, 7.708], [3.618, 4.063, 10.866], [1.56, 3.396, 7.302], [2.054, 3.38, 8.848], [3.176, 7.297, 9.605], [2.782, 4.441, 13.256], [10.283, 7.102, 12.415], [3.056, 0.777, 11.233], [0.126, 8.584, 11.824], [7.62, 7.162, 8.014], [9.89, 1.242, 5.472], [4.726, 0.668, 8.798], [5.683, 9.979, 11.311], [1.585, 0.167, 11.047], [8.622, 8.436, 8.011], [0.851, 9.303, 10.576], [6.993, 6.856, 9.514], [3.731, 1.382, 9.876], [8.641, 1.644, 13.057], [9.582, 4.357, 9.255], [0.354, 4.46, 7.023], [1.123, 6.498, 13.154], [4.675, 0.869, 5.538], [4.265, 4.461, 6.707], [8.469, 8.687, 16.997], [3.661, 10.243, 6.143], [2.465, 5.864, 9.364], [8.454, 5.859, 7.43], [10.081, 6.172, 11.082], [5.608, 1.663, 7.875], [6.449, 0.546, 12.235], [6.298, 7.531, 7.127], [0.305, 3.431, 19.19], [6.485, 1.536, 24.525], [5.376, 5.113, 20.902], [5.047, 1.535, 23.0], [4.545, 1.951, 15.186], [10.303, 5.03, 22.995], [6.16, 10.284, 22.713], [8.93, 5.029, 24.464], [3.634, 6.79, 22.52], [10.297, 1.535, 22.996], [8.256, 3.582, 18.673], [5.045, 8.536, 23.005], [3.632, 10.288, 22.517], [7.633, 10.284, 24.097], [8.892, 3.275, 22.512], [4.109, 4.898, 19.244], [7.635, 6.783, 24.098], [7.636, 3.28, 24.095], [3.001, 6.589, 18.938], [0.781, 0.812, 15.779], [3.674, 8.54, 24.477], [9.466, 5.107, 19.431], [6.119, 8.526, 20.927], [8.886, 6.785, 22.513], [1.434, 10.243, 20.523], [6.869, 10.401, 20.643], [1.233, 8.535, 24.524], [2.611, 4.92, 20.732], [2.383, 6.785, 24.102], [6.906, 3.261, 20.454], [6.168, 3.283, 22.704], [0.719, 8.42, 17.292], [4.2, 0.054, 14.51], [1.753, 3.082, 20.536], [0.919, 3.283, 22.704], [6.491, 5.031, 24.525], [9.562, 1.878, 18.859], [2.75, 1.257, 20.348], [4.54, 7.657, 16.853], [2.384, 3.283, 24.099], [5.376, 3.701, 14.833], [8.408, 6.917, 19.258], [0.912, 6.785, 22.711], [3.039, 3.205, 18.891], [0.91, 10.286, 22.711], [6.763, 6.666, 20.471], [2.38, 10.286, 24.101], [8.926, 8.535, 24.468], [5.86, 10.476, 18.855], [1.688, 6.753, 20.474], [3.676, 1.535, 24.474], [3.641, 3.281, 22.516], [4.355, 1.582, 18.884], [6.16, 6.786, 22.714], [1.239, 5.032, 24.525], [10.297, 8.536, 22.997], [5.052, 5.032, 23.001], [5.87, 6.291, 18.686], [6.086, 9.553, 16.153], [8.216, 9.693, 19.271], [8.882, 10.286, 22.511], [0.364, 0.043, 18.661], [8.054, 1.6, 20.261], [6.486, 8.534, 24.528], [3.022, 0.306, 17.822], [2.476, 8.616, 20.549], [1.233, 1.538, 24.526], [5.506, 1.501, 20.87], [9.757, 8.366, 18.74], [8.174, 1.199, 17.302], [3.679, 5.034, 24.47], [8.926, 1.53, 24.47], [2.823, 2.038, 12.26], [7.785, 7.934, 14.866], [0.389, 6.509, 18.818], [3.292, 6.495, 14.684], [4.234, 5.161, 17.153], [2.355, 6.775, 16.885], [0.874, 2.938, 15.547], [0.182, 1.521, 20.863], [2.585, 8.866, 15.776], [2.685, 2.581, 15.659], [6.361, 8.534, 11.48], [5.253, 5.58, 13.845], [10.122, 2.868, 16.866], [1.581, 10.126, 16.895], [1.314, 5.022, 15.473], [0.121, 5.192, 20.999], [5.557, 7.855, 14.125], [4.505, 8.885, 15.233], [6.631, 1.493, 14.742], [7.268, 10.102, 17.508], [7.902, 4.982, 20.785], [7.223, 3.186, 16.16], [5.572, 3.311, 19.026], [8.306, 3.889, 14.493]]}, "structure_after_r2SCAN": {"cell_angstrom": [10.5, 10.5, 30.0], "elements": "Si O O Si Si Si Si O O Si Si O Si O O O O O O Si O O Si O O O O Si O Si O Si O O O O O O Si O O O Si O Si O Si Si O Si O Si Si O O Si O O O O O O O Si O Si O O O O O O O O O Hf Hf Hf O O O Hf O Hf O Hf O Hf Hf Hf O O O Hf O O Hf Hf O O Hf Hf O O O Hf O O Hf O O Hf O O O O O Hf Hf O O Hf O O Hf O O Hf Hf O O O O O O O O O O O Hf O O O O Dy O O O Dy Nb O O O O Dy O Nb O O O Nb O Nb O Dy O O", "tags": "000110000011010101110110011001011111011101001111100011011110010010101010121212222212222122112112112121211122111211212122112212222111211211211122111111111111111111111111", "positions_angstrom": [[0.76, 0.581, 6.166], [4.452, 4.374, 8.332], [8.65, 3.185, 7.055], [2.445, 3.604, 11.872], [10.055, 4.626, 10.782], [4.683, 7.5, 6.865], [5.706, 1.906, 6.258], [0.191, 9.733, 6.872], [2.17, 0.05, 5.513], [8.631, 1.666, 6.466], [6.084, 7.052, 10.853], [4.44, 7.125, 10.611], [9.533, 9.768, 8.015], [10.364, 8.64, 20.496], [4.379, 6.017, 6.252], [1.019, 3.973, 11.219], [1.183, 1.844, 7.091], [2.041, 8.34, 10.04], [9.034, 3.997, 11.862], [7.433, 0.765, 13.468], [5.341, 3.475, 5.994], [5.732, 10.241, 9.652], [9.118, 3.208, 13.267], [3.704, 10.429, 7.768], [3.813, 7.754, 8.221], [4.125, 10.124, 11.706], [9.056, 7.124, 13.395], [9.352, 4.511, 7.658], [2.787, 3.875, 6.355], [1.982, 5.685, 14.033], [4.206, 8.718, 5.875], [5.269, 6.395, 16.932], [10.298, 9.788, 9.44], [5.144, 1.851, 16.813], [0.231, 3.071, 13.695], [6.407, 6.134, 15.819], [7.197, 1.58, 5.715], [7.977, 9.887, 14.023], [3.19, 4.419, 9.351], [6.278, 5.942, 11.978], [8.646, 0.603, 7.708], [3.63, 4.059, 10.856], [1.56, 3.396, 7.302], [2.054, 3.38, 8.848], [3.185, 7.306, 9.608], [2.776, 4.499, 13.21], [10.229, 7.147, 12.334], [3.083, 0.785, 11.238], [0.104, 8.634, 11.799], [7.62, 7.162, 8.014], [9.89, 1.242, 5.472], [4.726, 0.668, 8.798], [5.714, 9.98, 11.268], [1.613, 0.178, 11.056], [8.622, 8.436, 8.011], [0.865, 9.331, 10.562], [6.998, 6.846, 9.503], [3.755, 1.396, 9.885], [8.654, 1.702, 12.984], [9.582, 4.357, 9.255], [0.354, 4.46, 7.023], [1.056, 6.51, 13.055], [4.675, 0.869, 5.538], [4.265, 4.461, 6.707], [8.365, 8.765, 16.814], [3.661, 10.243, 6.143], [2.476, 5.87, 9.383], [8.454, 5.859, 7.43], [10.055, 6.229, 10.994], [5.608, 1.663, 7.875], [6.487, 0.58, 12.141], [6.298, 7.531, 7.127], [0.178, 3.526, 19.123], [6.372, 1.618, 24.314], [5.265, 5.184, 20.698], [4.934, 1.617, 22.788], [4.521, 2.013, 15.001], [10.189, 5.113, 22.784], [6.046, 10.366, 22.501], [8.816, 5.111, 24.252], [3.52, 6.873, 22.309], [10.184, 1.617, 22.785], [8.161, 3.67, 18.43], [4.931, 8.618, 22.794], [3.518, 10.37, 22.306], [7.519, 10.366, 23.886], [8.778, 3.357, 22.301], [3.987, 4.983, 19.052], [7.522, 6.865, 23.886], [7.522, 3.362, 23.884], [2.884, 6.678, 18.773], [0.734, 0.888, 15.548], [3.56, 8.622, 24.266], [9.356, 5.202, 19.215], [6.031, 8.609, 20.725], [8.772, 6.867, 22.302], [1.349, 10.314, 20.321], [6.778, 10.484, 20.431], [1.12, 8.618, 24.313], [2.482, 4.998, 20.543], [2.269, 6.867, 23.891], [6.794, 3.352, 20.225], [6.055, 3.365, 22.493], [0.623, 8.529, 17.122], [4.133, 0.116, 14.376], [1.69, 3.14, 20.368], [0.805, 3.365, 22.493], [6.377, 5.113, 24.314], [9.499, 1.938, 18.695], [2.67, 1.318, 20.169], [4.399, 7.757, 16.71], [2.271, 3.365, 23.887], [5.366, 3.767, 14.71], [8.288, 7.022, 19.077], [0.798, 6.867, 22.5], [2.943, 3.269, 18.715], [0.796, 10.368, 22.5], [6.656, 6.745, 20.274], [2.267, 10.368, 23.89], [8.812, 8.617, 24.256], [5.781, 10.546, 18.656], [1.553, 6.844, 20.273], [3.562, 1.618, 24.262], [3.527, 3.364, 22.305], [4.273, 1.651, 18.685], [6.047, 6.868, 22.502], [1.125, 5.114, 24.313], [10.183, 8.618, 22.786], [4.938, 5.114, 22.789], [5.749, 6.373, 18.502], [5.968, 9.582, 15.988], [8.135, 9.804, 19.071], [8.768, 10.368, 22.299], [0.274, 0.144, 18.461], [7.948, 1.702, 20.074], [6.372, 8.616, 24.316], [2.931, 0.369, 17.655], [2.383, 8.686, 20.387], [1.12, 1.62, 24.315], [5.403, 1.594, 20.656], [9.637, 8.452, 18.533], [8.08, 1.298, 17.128], [3.566, 5.116, 24.258], [8.812, 1.612, 24.259], [2.838, 2.062, 12.262], [7.661, 7.974, 14.703], [0.276, 6.58, 18.567], [3.196, 6.602, 14.572], [4.095, 5.261, 16.974], [2.203, 6.88, 16.738], [0.876, 2.985, 15.449], [0.098, 1.569, 20.679], [2.458, 8.944, 15.583], [2.679, 2.65, 15.562], [6.408, 8.544, 11.451], [5.117, 5.627, 13.72], [10.196, 2.848, 16.82], [1.495, 10.214, 16.695], [1.252, 5.092, 15.384], [-0.028, 5.374, 20.799], [5.441, 7.912, 13.951], [4.376, 8.922, 15.056], [6.597, 1.552, 14.627], [7.169, 10.195, 17.283], [7.794, 5.058, 20.569], [7.136, 3.262, 16.103], [5.477, 3.405, 18.782], [8.402, 3.879, 14.531]]}, "notes_on_the_results": {"known_limit": "Where our DFT code holds a lanthanide's 4f shell in the core, it uses pslibrary's PAW files with an added f projector. That projector was set by agreement with VASP, so a repeat in VASP isn't wholly independent. "}, "run_times": ["melt and quench of 2 cells with the learned potential PET-MAD, 64 runs (168 atoms): 1,987 to 5,715 s each on 4 vCPUs (AMD EPYC, Intel Xeon).", "r²SCAN relaxation in our DFT code, 127 runs (168 atoms): 121 to 622 s each on 16 vCPUs (AMD EPYC, Intel Xeon).", "HSE06 single point in our DFT code, 4 runs (168 atoms): 424 to 1,151 s each on 16 vCPUs (AMD EPYC, Intel Xeon)."]}